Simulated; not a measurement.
{"formula": "SrYCuS3", "space_group": "P2_1/m", "property": "lattice thermal conductivity", "of": {"temperature_K": 600}, "method": {"name": "the phonons' Boltzmann equation with three-phonon, four-phonon and isotope scattering, and wave-like tunnelling between branches, on forces from r²SCAN", "program": "The DFT code, phono3py 4.13 and FourPhonon 1.3, with our own scripts for the force constants", "known_error": "In our tests near 300 K, some in PBEsol, crystals that were too anharmonic for this method or had imaginary modes came out at 0.3 to 4 times the measured value."}, "notes": ["The crystal is taken as perfectly ordered, and any mixing of its elements on one kind of site, as in a solid solution, would usually lower the conductivity, and greatly if their masses differ widely.", "An element's sites are numbered in the order in which the structure lists them.", "Wavevectors q are in the reciprocal axes of the conventional cell.", "The remaining notes are on the crystal's structure and ground state.", "r²SCAN puts Cu's and Ag's filled d levels too high, so such a compound's gap is typically 0.6 to 1.1 eV too narrow, and can close."], "caution": "Some of these results are doubtful; see the notes after them.", "values": {"conductivity_W_per_m_K": null}, "structure": {"cell": {"a": 8.273, "b": 3.923, "c": 8.63, "beta": 103.63}, "sites": [["Sr", "2e", 0.187, 0.25, 0.2363], ["Y", "2e", 0.6718, 0.25, 0.1689], ["Cu", "2e", 0.0833, 0.25, 0.587], ["S", "2e", 0.1065, 0.25, 0.8618], ["S", "2e", 0.5624, 0.25, 0.8371], ["S", "2e", 0.7879, 0.25, 0.4881]], "relaxed_in": "r²SCAN", "starting_structure": "a calculated one from the Open Quantum Materials Database"}, "ground_state": {"method": "r²SCAN", "program": "dft", "energy_above_hull_meV_per_atom": 22, "magnetic_order": "none"}, "notes_on_the_results": {"notes": ["The conductivity isn't settled, since at 600 K the calculated widths of its phonons are on average 9.1% of their frequencies, and we trust this perturbation theory only up to 8%. The fitted force constants give no imaginary phonon.", "The solution itself came to 1.19 W/(m K), as a mean over directions. That and the figures below may be far off, and count as no values. In our tests, crystals that were too anharmonic mostly came out at 0.4 to 0.9 times their measured conductivities, but CuI at 4 times. The force constants were fitted to the forces in 118 randomly displaced supercells, with Born charges found by perturbation theory with r²SCAN.", "By direction, the solution came to 1.01 W/(m K) along a, 1.56 along b and 0.98 along c, and its principal values are 0.97, 1.04 and 1.56. The lowest lies 25° from c.", "The heat capacity is 1.79 MJ/(m³ K). In displacements as large as classical thermal motion's, the cubic forces are 28% of the harmonic ones. The strongest bonds set that figure, which says little of a loosely held atom. Over all the modes, most of which carry little heat, the phonons' widths are on average 9.1% of their frequencies. Four-phonon collisions make 16% of the scattering of those that carry the heat.", "Half of the heat is carried by phonons below 45 cm⁻¹, and nine tenths below 139, in a spectrum that reaches 324. Half is carried by free paths of over 14 nm, in modes that hold 0.68% of the heat capacity. Half is carried by phonons that are faster than 2.6 km/s, and half by those that live longer than 4.9 ps. These medians follow whichever modes still carry the heat, so more scattering can raise them.", "By frequency, in steps of 20 cm⁻¹ from zero, the shares of the heat are 9, 32, 27, 13, 5, 2, 3, 3 and 2%, with 5% above 180. By branch, counted from the lowest at each wavevector, the first 6 carry 29, 22, 25, 2, 2 and 2%, and the other 30 together 17%.", "These are the 8 modes with the largest shares of the heat on this mesh of 735 wavevectors, each with its number of equivalent wavevectors, its frequency, speed and lifetime, and their joint share: branch 3 at q = (1/7, 0, 0), ×2, 27 cm⁻¹, 4.3 km/s, 22 ps, 3.3%; branch 3 at q = (1/7, 0, −1/7), ×2, 35 cm⁻¹, 4.7 km/s, 19 ps, 3.3%; branch 3 at q = (0, 1/15, 1/7), ×4, 40 cm⁻¹, 4.9 km/s, 7.9 ps, 2.5%; branch 3 at q = (0, 1/15, 0), ×2, 32 cm⁻¹, 5.5 km/s, 10 ps, 2.5%; branch 2 at q = (1/7, 1/15, 0), ×4, 24 cm⁻¹, 2.9 km/s, 22 ps, 2.4%; branch 1 at q = (1/7, 0, 0), ×2, 17 cm⁻¹, 2.8 km/s, 34 ps, 2.1%; branch 1 at q = (0, 1/15, 0), ×2, 15 cm⁻¹, 2.7 km/s, 30 ps, 1.8%; branch 2 at q = (0, 0, 1/7), ×2, 15 cm⁻¹, 2.7 km/s, 30 ps, 1.7%. The modes nearest Γ also stand for the longer waves that the mesh misses, so their shares, and those of the lowest frequencies, depend on the mesh. The four-phonon rates are sampled at random, so the lifetime and share of a mode that is scattered mostly that way can be far off.", "It would be 21% higher without four-phonon scattering, the same with one isotope of each element, and 1% lower by relaxation times, which treat every collision as resisting the flow. Tunnelling between modes gives 20% of it, or 0.23 W/(m K), which is left out of the shares of the heat above. Our own correction for the longest sound waves, which phono3py's mesh samples poorly, gives 11% of the conductivity. In grains of 100 nm, whose walls scatter every phonon, it is 1.00 W/(m K), or 84% as much. That includes 0.23 W/(m K) of tunnelling, which was calculated again with the walls' scattering added to the modes' widths. Of the heat in those grains, tunnelling aside, half is carried below 51 cm⁻¹ and nine tenths below 151, and the lowest three branches carry 72%. With tunnelling, the conductivity within such a grain is 0.81 W/(m K) along a, 1.38 along b and 0.81 along c. Tunnelling isn't calculated again for the mean values without four-phonon scattering and with one isotope of each element, but is held at 0.23 W/(m K).", "By the fitted force constants, the lowest optical mode at Γ is 63 cm⁻¹, with 47% of its kinetic energy on Sr, 34% on Y and 14% on S; and the lowest mode of the waves that double the cell, at q = (1/2, 0, 1/2), is 38 cm⁻¹, with 41% of its kinetic energy on Cu, 31% on S (18% on S3) and 26% on Y. Under 40 cm⁻¹ the fit can be off by tens of cm⁻¹, and can hide a weak instability. A mode can be low because its atoms are heavy, so these shares needn't show which atom is held most loosely.", "At 600 K its phonons are strongly damped. Heat then also shifts their frequencies, which is left out, and can change the value by a third or more.", "A separate calculation of its harmonic spectrum, by frozen waves, found no imaginary mode at its own wavevectors.", "The remaining notes are on the crystal's structure and ground state.", "The crystal lies 22 meV per atom above another structure of this formula, one built by analogy with a form of SrGdCuS₃, in space group Pnma."]}, "run_times": {"this_property": ["Drawing of randomly displaced supercells: 1 s on 4 vCPUs (AMD EPYC).", "r²SCAN single point, 98 runs: from 8 s (60 atoms, 4 k-points) to 66 s (60 atoms, 18 k-points) on 16 vCPUs (Intel Xeon), summing to 38 min.", "r²SCAN single point, 24 runs (36 atoms, 2×2×2 k-mesh): 28 to 51 s each on 4 vCPUs (Intel Xeon), summing to 18 min.", "r²SCAN DFPT permittivity and Born charges with their ground state (12 atoms, 80 k-points, further k-points of its own for the field's response): 1.8 min on 16 vCPUs (Intel Xeon).", "phono3py and FourPhonon, phonon Boltzmann transport with three-phonon scattering and randomly sampled four-phonon processes, after a fit of force constants to given forces (12 atoms, 735 three-phonon q-points): 5.8 min on 16 vCPUs (Intel Xeon).", "Together these used 13 vCPU-hours."]}}